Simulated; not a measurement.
{"material": "amorphous SiO₂/largely crystalline HfO₂ with an oxide layer of Gd", "family": "dipole layers between amorphous silica and largely crystalline hafnia", "design": {"dopant": "Gd", "codopant": null, "share": 50}, "added_cations_1e14_per_cm2": {"Gd": 7.26}, "method": "Learned potentials made this structure. NEP89 quenched the two films, and PET-MAD relaxed them, and then, with every mass set to 25 u, melted the middle of the stack at 5000 K, held it at 3200 K for 4.5 ps, cooled it to 1400 K in 9 ps and then to 100 K, and relaxed it. r²SCAN in VASP at 420 eV (PAW, Γ point, dipole correction) then relaxed it for up to 12 steps, towards 0.12 eV/Å. Atoms tagged 0 stayed where the potentials put them, and those tagged 2 moved as one body. A threshold shift is the vacuum step of a blank, which is the same stack with a layer of HfO₂, less this stack's. The learned potential is poor for open 4f shells, so it melted Y in place of Gd, and only the DFT relaxation tells the two apart. There Gd is trivalent, with its 4f electrons held in the core, so their levels are left out of the gap. Our DFT code has no PAW file of Eu, Gd or Yb with 4f in the core, so VASP calculated these cells. The undoped ones are our DFT code's.", "check_against_measurements": "This method missed its check: for six elements, differences between mean shifts were 0.32 V off, where 0.25 was allowed and predicting no change gives 0.44. That supports a large change's direction, and not its size. The other quantities are unchecked. Measured with Gd alone, in other stacks: about −0.35 V from a cap of unknown dose, though +0.11 V without the gate's silicon overlayer (Caraveo-Frescas et al., Applied Physics Letters, 2012).", "limits": "There is no silicon channel, gate metal or fixed charge, and the layer was put at the interface by hand. The potentials have no explicit long-range electrostatics. PET-MAD's energies favour large dipoles more than r²SCAN's do, so it probably exaggerates differences between layers. The slab's free faces can set its gap. The melt's height is fixed by an assumed volume for each oxide, which the added thickness mostly repeats.", "note": "This is one small glass. Its step scatters from glass to glass by 0.6 to 1.2 V, depending on the layer, so only the mean of many is a prediction. A state's shares are of its weight inside VASP's PAW spheres, and another division would give other shares.", "zero_of_the_shifts": "The blank only adds HfO₂ to HfO₂, which should shift nothing, yet its vacuum step lies 0.26 ± 0.05 V from that of the stack with no layer, for an unknown cause. So the zero of these shifts is unsure by about that much, and those from the blank were mostly more negative than the measured ones.", "threshold_shift_of_all_cells_V": {"mean": -0.396, "standard_error": 0.07, "cells": 127, "mean_from_the_stack_with_no_layer": -0.132}, "r2SCAN": {"vacuum_step_hafnia_less_silica_eV": -2.481, "slab_gap_eV": 3.268, "highest_filled_state_shares": {"O": 0.91, "Si": 0.0, "Hf": 0.0, "Gd": 0.09}, "lowest_empty_state_shares": {"O": 0.15, "Si": 0.0, "Hf": 0.85, "Gd": 0.0}, "threshold_shift_V": 1.191, "largest_force_left_eV_per_angstrom": 0.352, "dopants": {"Gd": {"effective_coordination_number": 4.96, "oxygen_bond_angstrom": 2.279, "share_of_its_oxygens_on_Si": 0.39, "share_of_its_oxygens_on_Hf": 0.61}}, "Si_O_Si_bridges": 42, "oxygens_on_one_Si": 12, "O_O_bonds": 0}, "structure_from_the_learned_potentials": {"cell_angstrom": [10.5, 10.5, 30.0], "elements": "O Si O Si O O O Si Si Si Si O O O O O O O Si O O O O O O O O Si Si O O O Si Si Si Si O O O O O Si O Si Si O O Si O O O Si Si Si O O Si O O O O O O O O O O Si Si O O Si O O O Hf Hf O O O O Hf Hf O O Hf O O O Hf Hf O Hf O O O O O O Hf Hf Hf O Hf Hf O O O O O O O O O Hf Hf Hf O O O O Hf Hf O O O Hf O O Hf O Hf Hf O Hf O O O O Hf O O O O Gd O Gd Gd O O O Gd Gd O O Gd Gd O O O O Gd O O", "tags": "00011100100010000111001100100010110000110000111000011111110011111011111012211122112222122111112111222211121111111112222122222211112121212212222211111111111111111111", "positions_angstrom": [[5.39, 8.342, 6.122], [2.246, 3.444, 6.205], [2.34, 6.485, 8.19], [0.763, 9.025, 11.275], [8.842, 5.619, 10.679], [6.283, 9.054, 13.005], [1.194, 2.421, 5.488], [0.856, 8.887, 6.704], [8.957, 4.254, 9.783], [4.861, 2.137, 6.82], [2.404, 6.354, 6.56], [0.125, 1.775, 7.813], [9.956, 9.473, 10.416], [1.341, 10.381, 6.266], [5.27, 7.155, 8.437], [6.27, 3.005, 6.832], [5.158, 4.375, 8.68], [3.685, 3.61, 10.583], [1.625, 1.449, 11.694], [6.202, 6.262, 12.541], [3.773, 2.955, 5.913], [7.704, 4.504, 8.716], [0.06, 4.588, 15.004], [8.404, 4.096, 17.142], [3.962, 6.274, 6.192], [1.108, 8.76, 8.301], [2.055, 8.314, 10.509], [6.443, 4.4, 7.685], [5.823, 9.786, 6.735], [7.312, 9.922, 6.146], [7.742, 0.407, 10.573], [1.628, 7.661, 5.965], [6.014, 4.907, 13.479], [7.354, 1.881, 11.108], [0.986, 2.712, 8.793], [5.941, 8.342, 9.293], [6.418, 5.698, 6.693], [5.719, 9.681, 8.364], [1.433, 10.324, 11.938], [0.104, 7.718, 12.073], [4.353, 1.982, 8.371], [0.433, 1.247, 6.309], [5.031, 0.62, 6.262], [8.786, 10.09, 6.699], [0.619, 8.308, 15.574], [5.264, 8.132, 10.774], [4.091, 7.679, 13.258], [1.553, 7.498, 9.203], [9.752, 8.802, 6.436], [9.444, 0.815, 5.847], [1.853, 4.984, 5.87], [3.653, 3.468, 12.218], [10.222, 6.316, 11.238], [5.512, 7.786, 12.391], [0.499, 2.192, 12.514], [3.158, 1.854, 12.324], [3.662, 8.414, 14.692], [6.02, 2.364, 10.308], [0.121, 3.906, 9.44], [8.699, 10.322, 8.314], [7.559, 8.402, 9.629], [5.112, 5.386, 14.711], [10.14, 7.245, 14.852], [0.386, 6.564, 9.777], [1.555, 1.817, 10.064], [2.088, 3.343, 7.804], [0.17, 5.206, 12.295], [8.497, 9.738, 9.783], [4.771, 3.055, 9.537], [8.532, 3.012, 10.78], [7.209, 1.755, 12.68], [5.295, 6.881, 6.835], [5.931, 9.441, 18.704], [7.731, 0.603, 24.508], [7.403, 9.353, 22.695], [4.528, 6.075, 20.448], [7.31, 0.461, 18.935], [0.352, 7.596, 20.608], [10.172, 0.608, 24.457], [4.874, 9.359, 22.499], [2.72, 4.182, 16.828], [1.892, 4.077, 18.545], [1.04, 4.103, 22.984], [2.48, 4.102, 24.51], [4.921, 7.608, 24.457], [8.876, 5.853, 24.084], [8.214, 1.225, 17.351], [7.731, 4.103, 24.512], [2.153, 2.353, 22.696], [10.075, 2.394, 20.415], [7.037, 7.677, 18.799], [2.308, 1.191, 17.074], [7.472, 2.827, 15.861], [3.44, 7.74, 20.675], [2.481, 0.602, 24.51], [5.796, 1.758, 15.444], [5.762, 4.079, 16.97], [0.83, 0.664, 20.868], [7.403, 2.354, 22.696], [3.625, 5.852, 24.085], [3.626, 9.352, 24.083], [6.29, 4.104, 22.985], [0.572, 2.339, 18.667], [9.928, 5.622, 20.34], [10.011, 9.554, 20.33], [2.153, 9.353, 22.695], [3.35, 2.662, 19.086], [6.083, 2.13, 18.819], [6.092, 0.543, 20.846], [0.831, 4.074, 20.846], [5.509, 6.176, 18.678], [5.609, 4.156, 20.742], [3.241, 9.433, 18.76], [2.909, 5.575, 19.404], [4.84, 2.203, 20.405], [1.039, 0.603, 22.984], [8.877, 2.354, 24.085], [10.172, 4.108, 24.454], [10.126, 2.36, 22.5], [8.255, 6.25, 19.478], [7.731, 7.603, 24.509], [1.04, 7.603, 22.982], [8.876, 9.353, 24.084], [2.48, 7.602, 24.508], [10.124, 9.362, 22.498], [10.124, 5.862, 22.498], [4.594, 9.381, 20.322], [3.549, 0.628, 20.589], [8.801, 0.819, 20.271], [5.416, 6.082, 16.489], [2.153, 5.852, 22.695], [2.174, 0.642, 18.974], [6.29, 7.603, 22.984], [6.044, 7.644, 20.767], [6.29, 0.602, 22.983], [8.455, 9.08, 19.14], [7.403, 5.852, 22.698], [10.172, 7.608, 24.454], [0.315, 5.432, 18.554], [3.626, 2.352, 24.086], [4.875, 2.359, 22.501], [4.921, 4.107, 24.456], [4.921, 0.605, 24.456], [4.874, 5.862, 22.5], [4.116, 2.504, 16.737], [9.128, 2.154, 15.038], [1.906, 7.681, 18.86], [5.568, 0.498, 13.602], [8.748, 3.866, 20.285], [4.198, 7.592, 16.021], [2.734, 4.444, 13.038], [7.048, 4.293, 18.832], [1.418, 5.865, 13.93], [7.208, 6.935, 16.894], [4.032, 9.955, 14.69], [10.396, 1.19, 16.534], [9.523, 3.456, 13.291], [5.206, 3.684, 12.721], [2.025, 8.094, 14.682], [0.655, 9.758, 18.754], [0.166, 9.817, 15.708], [9.643, 5.838, 16.491], [0.869, 7.496, 16.984], [7.387, 4.249, 14.15]]}, "structure_after_r2SCAN": {"cell_angstrom": [10.5, 10.5, 30.0], "elements": "O Si O Si O O O Si Si Si Si O O O O O O O Si O O O O O O O O Si Si O O O Si Si Si Si O O O O O Si O Si Si O O Si O O O Si Si Si O O Si O O O O O O O O O O Si Si O O Si O O O Hf Hf O O O O Hf Hf O O Hf O O O Hf Hf O Hf O O O O O O Hf Hf Hf O Hf Hf O O O O O O O O O Hf Hf Hf O O O O Hf Hf O O O Hf O O Hf O Hf Hf O Hf O O O O Hf O O O O Gd O Gd Gd O O O Gd Gd O O Gd Gd O O O O Gd O O", "tags": "00011100100010000111001100100010110000110000111000011111110011111011111012211122112222122111112111222211121111111112222122222211112121212212222211111111111111111111", "positions_angstrom": [[5.39, 8.342, 6.122], [2.246, 3.444, 6.205], [2.34, 6.485, 8.19], [0.7, 9.073, 11.244], [8.925, 5.466, 10.843], [6.064, 9.182, 12.993], [1.194, 2.421, 5.488], [0.856, 8.887, 6.704], [8.965, 4.218, 9.77], [4.861, 2.137, 6.82], [2.404, 6.354, 6.56], [0.125, 1.775, 7.813], [9.951, 9.658, 10.384], [1.341, 10.381, 6.266], [5.27, 7.155, 8.437], [6.27, 3.005, 6.832], [5.158, 4.375, 8.68], [3.569, 3.647, 10.536], [1.586, 1.45, 11.684], [6.078, 6.442, 12.387], [3.773, 2.955, 5.913], [7.704, 4.504, 8.716], [-0.224, 4.65, 15.009], [7.915, 4.247, 16.886], [3.962, 6.274, 6.192], [1.108, 8.76, 8.301], [2.006, 8.342, 10.515], [6.443, 4.4, 7.685], [5.823, 9.786, 6.735], [7.312, 9.922, 6.146], [7.617, 0.387, 10.569], [1.628, 7.661, 5.965], [5.869, 5.102, 13.305], [7.276, 1.875, 11.087], [0.986, 2.712, 8.793], [5.941, 8.342, 9.293], [6.418, 5.698, 6.693], [5.719, 9.681, 8.364], [1.404, 10.345, 11.952], [-0.09, 7.826, 11.959], [4.353, 1.982, 8.371], [0.433, 1.247, 6.309], [5.031, 0.62, 6.262], [8.786, 10.09, 6.699], [0.15, 8.406, 15.015], [5.153, 8.282, 10.708], [3.863, 7.793, 13.056], [1.553, 7.498, 9.203], [9.752, 8.802, 6.436], [9.444, 0.815, 5.847], [1.853, 4.984, 5.87], [3.597, 3.468, 12.167], [10.284, 6.33, 11.295], [5.339, 7.932, 12.306], [0.507, 2.252, 12.524], [3.196, 1.815, 12.237], [3.206, 8.554, 14.375], [5.918, 2.373, 10.342], [0.121, 3.906, 9.44], [8.699, 10.322, 8.314], [7.556, 8.392, 9.651], [4.836, 5.599, 14.435], [9.602, 7.334, 14.445], [0.388, 6.545, 9.79], [1.539, 1.816, 10.066], [2.088, 3.343, 7.804], [0.396, 5.318, 12.378], [8.462, 9.766, 9.784], [4.708, 3.075, 9.525], [8.501, 2.931, 10.692], [7.117, 1.854, 12.663], [5.295, 6.881, 6.835], [5.413, 9.78, 18.366], [7.155, 0.99, 24.126], [6.826, 9.74, 22.313], [3.958, 6.441, 20.091], [6.798, 0.785, 18.626], [-0.14, 7.995, 20.211], [9.595, 0.995, 24.076], [4.298, 9.746, 22.117], [2.328, 4.703, 16.339], [1.416, 4.45, 18.051], [0.464, 4.49, 22.602], [1.904, 4.489, 24.128], [4.345, 7.994, 24.075], [8.3, 6.24, 23.702], [7.719, 1.392, 17.011], [7.154, 4.49, 24.13], [1.577, 2.74, 22.314], [9.582, 2.786, 20.04], [6.504, 8.013, 18.479], [1.811, 1.572, 16.714], [7.162, 2.953, 15.58], [2.91, 8.114, 20.267], [1.905, 0.989, 24.128], [5.422, 1.985, 15.153], [5.207, 4.358, 16.727], [0.323, 1.036, 20.491], [6.827, 2.741, 22.315], [3.049, 6.239, 23.703], [3.05, 9.738, 23.702], [5.714, 4.491, 22.603], [0.139, 2.734, 18.339], [9.45, 5.999, 19.963], [9.516, 9.94, 19.93], [1.577, 9.74, 22.314], [2.864, 3.066, 18.665], [5.642, 2.474, 18.526], [5.545, 0.902, 20.498], [0.315, 4.453, 20.503], [4.981, 6.535, 18.374], [5.046, 4.528, 20.408], [2.707, 9.857, 18.396], [2.382, 5.901, 19.003], [4.32, 2.591, 20.021], [0.463, 0.99, 22.602], [8.3, 2.74, 23.704], [9.595, 4.495, 24.072], [9.549, 2.747, 22.118], [7.774, 6.643, 19.142], [7.155, 7.99, 24.127], [0.464, 7.99, 22.6], [8.3, 9.74, 23.702], [1.904, 7.988, 24.126], [9.548, 9.749, 22.116], [9.548, 6.249, 22.117], [4.053, 9.76, 19.949], [3.032, 1.03, 20.211], [8.313, 1.199, 19.902], [4.889, 6.298, 16.224], [1.577, 6.238, 22.313], [1.674, 1.08, 18.635], [5.714, 7.99, 22.602], [5.495, 8.01, 20.415], [5.714, 0.989, 22.601], [7.921, 9.416, 18.857], [6.827, 6.239, 22.316], [9.596, 7.995, 24.073], [-0.176, 5.766, 18.189], [3.05, 2.739, 23.704], [4.299, 2.746, 22.119], [4.344, 4.494, 24.075], [4.345, 0.992, 24.074], [4.298, 6.249, 22.118], [3.651, 2.826, 16.193], [8.822, 2.325, 14.798], [1.415, 8.051, 18.381], [5.211, 0.624, 13.366], [8.281, 4.258, 19.951], [3.547, 7.692, 15.758], [2.69, 4.186, 13.248], [6.546, 4.654, 18.525], [1.526, 5.682, 14.273], [6.665, 7.178, 16.609], [3.597, 10.089, 14.445], [10.023, 1.209, 16.199], [9.417, 3.591, 13.084], [5.149, 3.843, 12.54], [1.596, 8.166, 14.199], [0.096, 10.222, 18.3], [-0.233, 9.94, 15.132], [9.096, 6.044, 16.131], [0.431, 7.704, 16.494], [7.214, 4.5, 14.033]]}, "run_times": ["melt and quench of 2 cells with the learned potential PET-MAD, 64 runs (164 atoms): 2,354 to 4,982 s each on 4 vCPUs (AMD EPYC, Intel Xeon).", "r²SCAN relaxation in VASP, 128 runs (164 atoms): 1,077 to 14,718 s each on 16 vCPUs (AMD EPYC, Intel Xeon).", "HSE06 single point in VASP, 4 runs (164 atoms): 1,086 to 1,858 s each on 16 vCPUs (AMD EPYC)."]}